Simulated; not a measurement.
{"formula": "La3Al5O12", "space_group": "Ia-3d", "property": "infrared spectrum", "method": {"name": "r²SCAN, from the harmonic vibrations at Γ and the Born charges", "program": "dft", "known_error": "In our tests of r²SCAN on 200 measured infrared and Raman lines of 41 crystals, half of the frequencies were within 1.6% and nine in ten within 7%, soft ones worst, but no intensity was compared with a measurement."}, "notes": ["By symmetry, the optical modes are 3A1g + 8Eg + 14T2g, seen in Raman spectra alone; 17T1u, seen in infrared spectra alone; and 5A1u + 5A2g + 5A2u + 10Eu + 14T1g + 16T2u, seen in neither.", "Only a few kinds of bond are examined in naming a mode's motion, so it may also stretch others.", "The lines are at their harmonic, transverse frequencies. Stability away from Γ wasn't calculated. Intensities are areas, averaged over directions and for a mole of the formula as it's written. A relative one has the largest as 100, and is null where symmetry forbids the line. Only the main shares of the kinetic energy are given.", "The remaining notes are on the crystal's structure and ground state.", "The gap in r²SCAN is typically 20 to 30% too narrow, by our tests."], "caution": "Some of these results are doubtful; see the notes after them.", "structure": {"cell": {"a": 12.4}, "sites": [["La", "24c", 0.125, 0, 0.25], ["Al", "16a", 0, 0, 0], ["Al", "24d", 0.375, 0, 0.25], ["O", "96h", 0.0343, 0.0447, 0.6471]], "relaxed_in": "r²SCAN", "starting_structure": "a calculated one from the Materials Project"}, "values": {"infrared_active_lines": 17, "strongest_line_cm-1": 411, "its_intensity_km_per_mol": 3178, "total_intensity_km_per_mol": 16025, "highest_polar_longitudinal_frequency_cm-1": 798, "lines": [{"frequency_cm-1": 91, "symmetry": "T1u", "relative_intensity": 0, "raman_active": false, "kinetic_energy": "La 90%"}, {"frequency_cm-1": 95, "symmetry": "T2u", "relative_intensity": null, "raman_active": false, "kinetic_energy": "La 91%"}, {"frequency_cm-1": 109, "symmetry": "T1g", "relative_intensity": null, "raman_active": false, "kinetic_energy": "La 97%"}, {"frequency_cm-1": 109, "symmetry": "T2g", "relative_intensity": null, "raman_active": true, "kinetic_energy": "La 96%"}, {"frequency_cm-1": 116, "symmetry": "T1g", "relative_intensity": null, "raman_active": false, "kinetic_energy": "La 95%"}, {"frequency_cm-1": 124, "symmetry": "Eg", "relative_intensity": null, "raman_active": true, "kinetic_energy": "La 74%, O 16%"}, {"frequency_cm-1": 126, "symmetry": "T1u", "relative_intensity": 7, "raman_active": false, "kinetic_energy": "La 85%"}, {"frequency_cm-1": 133, "symmetry": "A2g", "relative_intensity": null, "raman_active": false, "kinetic_energy": "La 82%"}, {"frequency_cm-1": 146, "symmetry": "A2u", "relative_intensity": null, "raman_active": false, "kinetic_energy": "La 75%, O 18%"}, {"frequency_cm-1": 147, "symmetry": "T2u", "relative_intensity": null, "raman_active": false, "kinetic_energy": "La 76%"}, {"frequency_cm-1": 165, "symmetry": "T1u", "relative_intensity": 17, "raman_active": false, "kinetic_energy": "Al 42%, O 38%, La 20%"}, {"frequency_cm-1": 174, "symmetry": "Eu", "relative_intensity": null, "raman_active": false, "kinetic_energy": "La 83%"}, {"frequency_cm-1": 177, "symmetry": "T2g", "relative_intensity": null, "raman_active": true, "kinetic_energy": "La 94%"}, {"frequency_cm-1": 183, "symmetry": "T1g", "relative_intensity": null, "raman_active": false, "kinetic_energy": "La 69%, O 18%"}, {"frequency_cm-1": 199, "symmetry": "T1u", "relative_intensity": 12, "raman_active": false, "kinetic_energy": "Al 46%, O 39%"}, {"frequency_cm-1": 207, "symmetry": "T2u", "relative_intensity": null, "raman_active": false, "kinetic_energy": "O 42%, Al 42%, La 16%"}, {"frequency_cm-1": 224, "symmetry": "T1g", "relative_intensity": null, "raman_active": false, "kinetic_energy": "O 48%, Al 27%, La 25%"}, {"frequency_cm-1": 226, "symmetry": "T2g", "relative_intensity": null, "raman_active": true, "kinetic_energy": "O 60%, Al 38%"}, {"frequency_cm-1": 234, "symmetry": "A2u", "relative_intensity": null, "raman_active": false, "kinetic_energy": "O 80%, La 17%"}, {"frequency_cm-1": 244, "symmetry": "T2g", "relative_intensity": null, "raman_active": true, "kinetic_energy": "O 67%, Al 32%"}, {"frequency_cm-1": 245, "symmetry": "Eu", "relative_intensity": null, "raman_active": false, "kinetic_energy": "Al 52%, O 39%"}, {"frequency_cm-1": 261, "symmetry": "T1g", "relative_intensity": null, "raman_active": false, "kinetic_energy": "O 56%, Al 43%"}, {"frequency_cm-1": 269, "symmetry": "T2u", "relative_intensity": null, "raman_active": false, "kinetic_energy": "Al 67%, O 33%"}, {"frequency_cm-1": 271, "symmetry": "T1u", "relative_intensity": 13, "raman_active": false, "kinetic_energy": "O 74%"}, {"frequency_cm-1": 284, "symmetry": "T1g", "relative_intensity": null, "raman_active": false, "kinetic_energy": "O 95%"}, {"frequency_cm-1": 284, "symmetry": "T2g", "relative_intensity": null, "raman_active": true, "kinetic_energy": "O 87%"}, {"frequency_cm-1": 285, "symmetry": "T2u", "relative_intensity": null, "raman_active": false, "kinetic_energy": "O 66%, Al 28%"}, {"frequency_cm-1": 287, "symmetry": "Eg", "relative_intensity": null, "raman_active": true, "kinetic_energy": "O 88%"}, {"frequency_cm-1": 303, "symmetry": "A1u", "relative_intensity": null, "raman_active": false, "kinetic_energy": "O 55%, Al 45%"}, {"frequency_cm-1": 308, "symmetry": "T1u", "relative_intensity": 11, "raman_active": false, "kinetic_energy": "Al 49%, O 43%"}, {"frequency_cm-1": 308, "symmetry": "T2u", "relative_intensity": null, "raman_active": false, "kinetic_energy": "O 55%, Al 43%"}, {"frequency_cm-1": 311, "symmetry": "Eg", "relative_intensity": null, "raman_active": true, "kinetic_energy": "O 90%"}, {"frequency_cm-1": 314, "symmetry": "Eu", "relative_intensity": null, "raman_active": false, "kinetic_energy": "Al 65%, O 32%"}, {"frequency_cm-1": 314, "symmetry": "A2g", "relative_intensity": null, "raman_active": false, "kinetic_energy": "O 87%"}, {"frequency_cm-1": 329, "symmetry": "T2u", "relative_intensity": null, "raman_active": false, "kinetic_energy": "O 66%, Al 33%"}, {"frequency_cm-1": 339, "symmetry": "T2g", "relative_intensity": null, "raman_active": true, "kinetic_energy": "O 77%, Al 22%"}, {"frequency_cm-1": 341, "symmetry": "T1u", "relative_intensity": 29, "raman_active": false, "kinetic_energy": "O 53%, Al 43%"}, {"frequency_cm-1": 341, "symmetry": "A1g", "relative_intensity": null, "raman_active": true, "kinetic_energy": "O 100%"}, {"frequency_cm-1": 349, "symmetry": "Eu", "relative_intensity": null, "raman_active": false, "kinetic_energy": "O 89%"}, {"frequency_cm-1": 350, "symmetry": "T1g", "relative_intensity": null, "raman_active": false, "kinetic_energy": "O 92%"}, {"frequency_cm-1": 356, "symmetry": "T2u", "relative_intensity": null, "raman_active": false, "kinetic_energy": "O 73%, Al 25%"}, {"frequency_cm-1": 369, "symmetry": "T2g", "relative_intensity": null, "raman_active": true, "kinetic_energy": "O 70%, Al 29%"}, {"frequency_cm-1": 372, "symmetry": "T1u", "relative_intensity": 61, "raman_active": false, "kinetic_energy": "O 62%, Al 35%"}, {"frequency_cm-1": 380, "symmetry": "Eg", "relative_intensity": null, "raman_active": true, "kinetic_energy": "O 82%"}, {"frequency_cm-1": 383, "symmetry": "T1g", "relative_intensity": null, "raman_active": false, "kinetic_energy": "O 87%"}, {"frequency_cm-1": 383, "symmetry": "A1u", "relative_intensity": null, "raman_active": false, "kinetic_energy": "O 58%, Al 42%"}, {"frequency_cm-1": 386, "symmetry": "A2u", "relative_intensity": null, "raman_active": false, "kinetic_energy": "O 88%"}, {"frequency_cm-1": 388, "symmetry": "T1u", "relative_intensity": 4, "raman_active": false, "kinetic_energy": "O 83%, Al 16%"}, {"frequency_cm-1": 390, "symmetry": "T1g", "relative_intensity": null, "raman_active": false, "kinetic_energy": "O 82%, Al 17%"}, {"frequency_cm-1": 392, "symmetry": "Eu", "relative_intensity": null, "raman_active": false, "kinetic_energy": "O 66%, Al 34%", "motion": "stretches Al–O"}, {"frequency_cm-1": 399, "symmetry": "T2u", "relative_intensity": null, "raman_active": false, "kinetic_energy": "O 62%, Al 38%", "motion": "stretches Al–O"}, {"frequency_cm-1": 404, "symmetry": "A2g", "relative_intensity": null, "raman_active": false, "kinetic_energy": "O 65%, Al 29%"}, {"frequency_cm-1": 411, "symmetry": "T1u", "relative_intensity": 100, "raman_active": false, "kinetic_energy": "O 55%, Al 45%", "motion": "stretches Al–O"}, {"frequency_cm-1": 413, "symmetry": "T2g", "relative_intensity": null, "raman_active": true, "kinetic_energy": "O 74%, Al 26%"}, {"frequency_cm-1": 415, "symmetry": "T1u", "relative_intensity": 56, "raman_active": false, "kinetic_energy": "Al 64%, O 34%", "motion": "stretches Al–O"}, {"frequency_cm-1": 424, "symmetry": "T2u", "relative_intensity": null, "raman_active": false, "kinetic_energy": "Al 73%, O 25%", "motion": "stretches Al–O"}, {"frequency_cm-1": 426, "symmetry": "T1g", "relative_intensity": null, "raman_active": false, "kinetic_energy": "O 90%"}, {"frequency_cm-1": 427, "symmetry": "A1u", "relative_intensity": null, "raman_active": false, "kinetic_energy": "O 51%, Al 49%"}, {"frequency_cm-1": 428, "symmetry": "Eu", "relative_intensity": null, "raman_active": false, "kinetic_energy": "O 58%, Al 42%"}, {"frequency_cm-1": 440, "symmetry": "A2u", "relative_intensity": null, "raman_active": false, "kinetic_energy": "Al 85%", "motion": "stretches Al–O"}, {"frequency_cm-1": 450, "symmetry": "T1u", "relative_intensity": 5, "raman_active": false, "kinetic_energy": "O 61%, Al 36%"}, {"frequency_cm-1": 452, "symmetry": "T2g", "relative_intensity": null, "raman_active": true, "kinetic_energy": "O 95%"}, {"frequency_cm-1": 478, "symmetry": "T1u", "relative_intensity": 8, "raman_active": false, "kinetic_energy": "O 61%, Al 36%", "motion": "stretches Al–O"}, {"frequency_cm-1": 483, "symmetry": "Eg", "relative_intensity": null, "raman_active": true, "kinetic_energy": "O 80%, Al 19%"}, {"frequency_cm-1": 490, "symmetry": "T2u", "relative_intensity": null, "raman_active": false, "kinetic_energy": "O 86%"}, {"frequency_cm-1": 500, "symmetry": "Eu", "relative_intensity": null, "raman_active": false, "kinetic_energy": "O 84%"}, {"frequency_cm-1": 502, "symmetry": "A2g", "relative_intensity": null, "raman_active": false, "kinetic_energy": "O 70%, Al 30%"}, {"frequency_cm-1": 510, "symmetry": "T2g", "relative_intensity": null, "raman_active": true, "kinetic_energy": "O 97%"}, {"frequency_cm-1": 513, "symmetry": "T1g", "relative_intensity": null, "raman_active": false, "kinetic_energy": "O 95%"}, {"frequency_cm-1": 520, "symmetry": "T1u", "relative_intensity": 25, "raman_active": false, "kinetic_energy": "O 72%, Al 28%"}, {"frequency_cm-1": 522, "symmetry": "Eg", "relative_intensity": null, "raman_active": true, "kinetic_energy": "O 94%"}, {"frequency_cm-1": 536, "symmetry": "T2u", "relative_intensity": null, "raman_active": false, "kinetic_energy": "O 83%, Al 16%", "motion": "stretches Al–O"}, {"frequency_cm-1": 541, "symmetry": "A1g", "relative_intensity": null, "raman_active": true, "kinetic_energy": "O 100%"}, {"frequency_cm-1": 546, "symmetry": "T2u", "relative_intensity": null, "raman_active": false, "kinetic_energy": "O 75%, Al 24%"}, {"frequency_cm-1": 575, "symmetry": "T2g", "relative_intensity": null, "raman_active": true, "kinetic_energy": "O 83%, Al 17%"}, {"frequency_cm-1": 590, "symmetry": "Eu", "relative_intensity": null, "raman_active": false, "kinetic_energy": "O 83%, Al 15%"}, {"frequency_cm-1": 591, "symmetry": "A1u", "relative_intensity": null, "raman_active": false, "kinetic_energy": "O 82%, Al 18%", "motion": "stretches Al–O"}, {"frequency_cm-1": 627, "symmetry": "T1g", "relative_intensity": null, "raman_active": false, "kinetic_energy": "O 63%, Al 37%", "motion": "stretches Al–O"}, {"frequency_cm-1": 638, "symmetry": "T2g", "relative_intensity": null, "raman_active": true, "kinetic_energy": "O 64%, Al 36%", "motion": "stretches Al–O"}, {"frequency_cm-1": 648, "symmetry": "T1u", "relative_intensity": 93, "raman_active": false, "kinetic_energy": "O 62%, Al 38%", "motion": "stretches Al–O"}, {"frequency_cm-1": 650, "symmetry": "T2u", "relative_intensity": null, "raman_active": false, "kinetic_energy": "O 71%, Al 29%", "motion": "stretches Al–O"}, {"frequency_cm-1": 663, "symmetry": "T2g", "relative_intensity": null, "raman_active": true, "kinetic_energy": "O 54%, Al 46%", "motion": "stretches Al–O"}, {"frequency_cm-1": 664, "symmetry": "Eg", "relative_intensity": null, "raman_active": true, "kinetic_energy": "O 98%", "motion": "stretches Al–O"}, {"frequency_cm-1": 668, "symmetry": "T1u", "relative_intensity": 32, "raman_active": false, "kinetic_energy": "O 62%, Al 38%", "motion": "stretches Al–O"}, {"frequency_cm-1": 677, "symmetry": "T1g", "relative_intensity": null, "raman_active": false, "kinetic_energy": "O 91%", "motion": "stretches Al–O"}, {"frequency_cm-1": 695, "symmetry": "Eg", "relative_intensity": null, "raman_active": true, "kinetic_energy": "O 51%, Al 48%", "motion": "stretches Al–O"}, {"frequency_cm-1": 696, "symmetry": "Eu", "relative_intensity": null, "raman_active": false, "kinetic_energy": "O 53%, Al 47%", "motion": "stretches Al–O"}, {"frequency_cm-1": 698, "symmetry": "A2u", "relative_intensity": null, "raman_active": false, "kinetic_energy": "O 100%", "motion": "stretches Al–O"}, {"frequency_cm-1": 703, "symmetry": "Eu", "relative_intensity": null, "raman_active": false, "kinetic_energy": "O 87%", "motion": "stretches Al–O"}, {"frequency_cm-1": 703, "symmetry": "T2u", "relative_intensity": null, "raman_active": false, "kinetic_energy": "O 64%, Al 35%", "motion": "stretches Al–O"}, {"frequency_cm-1": 718, "symmetry": "T2u", "relative_intensity": null, "raman_active": false, "kinetic_energy": "O 84%, Al 16%", "motion": "stretches Al–O"}, {"frequency_cm-1": 721, "symmetry": "T1u", "relative_intensity": 30, "raman_active": false, "kinetic_energy": "O 61%, Al 39%", "motion": "stretches Al–O"}, {"frequency_cm-1": 728, "symmetry": "A1g", "relative_intensity": null, "raman_active": true, "kinetic_energy": "O 100%", "motion": "stretches Al–O"}, {"frequency_cm-1": 739, "symmetry": "T1g", "relative_intensity": null, "raman_active": false, "kinetic_energy": "O 77%, Al 22%", "motion": "stretches Al–O"}, {"frequency_cm-1": 784, "symmetry": "A2g", "relative_intensity": null, "raman_active": false, "kinetic_energy": "O 67%, Al 32%", "motion": "stretches Al–O"}, {"frequency_cm-1": 797, "symmetry": "T2g", "relative_intensity": null, "raman_active": true, "kinetic_energy": "O 65%, Al 34%", "motion": "stretches Al–O"}, {"frequency_cm-1": 804, "symmetry": "A1u", "relative_intensity": null, "raman_active": false, "kinetic_energy": "O 54%, Al 46%", "motion": "stretches Al–O"}]}, "ground_state": {"method": "r²SCAN", "program": "dft", "energy_above_hull_meV_per_atom": 70, "magnetic_order": "none"}, "notes_on_the_results": {"notes": ["The second strongest line, at 648 cm⁻¹, is 93% as strong as the strongest, so a small error could make them change places.", "The Born charges, as means over directions and each element's atoms, are 3.93 for La, 2.87 for Al and −2.18 for O. A flat surface's strongest phonon polariton, at which the permittivity is −1, lies at 767 cm⁻¹, and most of its motion is that of lines of higher frequency than the one at 411 cm⁻¹."]}, "run_times": {"this_property": ["r²SCAN DFPT Γ-point phonons, permittivity and Born charges with their ground state (80 atoms, 3×3×3 k-mesh, further k-points of its own for the field's response): 3.8 min on 16 vCPUs (AMD EPYC)."]}}